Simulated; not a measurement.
{"formula": "CuBC4N4", "space_group": "P-43m", "property": "relaxed structure and formation energy", "method": {"name": "r²SCAN", "program": "dft", "known_error": "On compounds other than oxides and halides in our tests, it missed measured formation enthalpies by 0.06 eV per atom and volumes by 1.6% on average. Its competing phases and elements may have used one too. Put on one zero, their energies agreed within 0.13 meV per atom in nine of ten, but about one magnetic run in fifty ended in another state."}, "notes": ["A learned potential took the relaxation's first steps, and DFT finished it. No distortion of lower symmetry was looked for, except any that an order of spins or orbitals brings, so the crystal may be unstable against one.", "The hull is built from a list of measured and predicted phases of these elements, in the same method. Most of those were relaxed by a learned potential and then loosely by DFT, which in a few left the potential's cell as it was.", "In our tests the cohesive energies of 22 transition metals missed by 0.4 eV per atom on average, and a compound carries its elements' errors in proportion.", "Our list of phases has no other structure of this formula, so none was compared.", "The gap in r²SCAN is typically 20 to 30% too narrow, by our tests."], "values": {"formation_energy_eV_per_atom": 0.211, "energy_above_hull_meV_per_atom": 492, "cohesive_energy_eV_per_atom": 5.76, "band_gap_eV": 3.46, "gap_is_direct": false, "least_direct_gap_eV": 3.59, "density_g_per_cm3": 1.9, "volume_Å3_per_atom": 15.62, "magnetic_order": "none", "dimensions_of_bonding": 3, "is_polar": false, "nearest_neighbours_Å": {"C–N": 1.15, "B–C": 1.58, "Cu–N": 1.93}, "neighbours": {"Cu": "4 N at 1.93 Å [CuN₄ tetrahedron]", "B": "4 C at 1.58 Å", "C": "1 N at 1.15 Å and 1 B at 1.58 Å (N–C–B 180°)", "N": "1 C at 1.15 Å and 1 Cu at 1.93 Å (C–N–Cu 180°)"}, "lowest_mixture_of_other_formulas": [{"formula": "C", "share_of_atoms": 0.4}, {"formula": "N2", "space_group": "Pa-3", "share_of_atoms": 0.3, "formation_energy_eV_per_atom": -0.016, "structure_is_from": "the Materials Project"}, {"formula": "BN", "space_group": "P6_3/mmc", "share_of_atoms": 0.2, "formation_energy_eV_per_atom": -1.379, "structure_is_from": "the Materials Project"}, {"formula": "Cu", "share_of_atoms": 0.1}], "energy_above_that_mixture_meV_per_atom": 492}, "measured": ["Measured at an unlisted temperature: a = 5.431 Å (Inorganic Chemistry, 2005; COD 4308583). The relaxed volume is 2.5% smaller. In the measured cell, the relaxed fractional coordinates put every atom within 0.04 Å of its measured place.", "Measured: density 1.94 g/cm³ (experimental density, not X-ray).", "Measured: density 1.849 g/cm³ (from X-ray cell)."], "structure": {"cell": {"a": 5.385}, "sites": [["Cu", "1a", 0, 0, 0], ["B", "1b", 0.5, 0.5, 0.5], ["C", "4e", 0.3303, 0.3303, 0.3303], ["N", "4e", 0.2067, 0.2067, 0.2067]], "relaxed_in": "r²SCAN", "before_relaxation": {"source": "a measured one from the Crystallography Open Database", "space_group": "P-43m", "cell": {"a": 5.431}, "sites": [["Cu", "1a", 0, 0, 0], ["B", "1b", 0.5, 0.5, 0.5], ["C", "4e", 0.3313, 0.3313, 0.3313], ["N", "4e", 0.2101, 0.2101, 0.2101]]}}, "notes_on_the_results": {"notes": ["The formation energy is relative to fcc Cu, α-rhombohedral B, graphite and N₂ molecules.", "The relaxed crystal is itself among the listed phases, one from the Materials Project, and the Materials Project or the COD lists a sample in its space group.", "No moments survive from a start with parallel spins.", "The band gap is indirect, from M to a point near k = (0.16, 0.16, 0.16). The least direct gap lies at a point near k = (0.34, 0.23, 0). Here k is in the reciprocal axes of the conventional cell."]}, "run_times": {"relaxation_and_ground_state": ["r²SCAN single point, 2 runs (10 atoms): 5 s (54 k-points, spin-polarised) and 14 s (256 k-points) on 4 vCPUs.", "r²SCAN relaxation (10 atoms, 54 k-points, 5 steps): 6 s on 4 vCPUs (AMD EPYC 9R45).", "r²SCAN single point with band energies, 3 runs (10 atoms, 54 k-points): from 7 s (bands at 24 k-points) to 10 s (bands at 37 k-points) on 4 vCPUs (AMD EPYC), summing to 24 s.", "Together these used 3.3 vCPU-minutes."]}}